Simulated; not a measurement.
{"property": "core-level binding energies and their shifts (XPS)", "surface": "bare RuAl(110)", "species": "TiBr4 (titanium tetrabromide), adsorbed whole. Its Ti is bonded to 1 Ru of the surface; 4 of its Br are each bonded to 1 Ru of the surface.", "structure_from": "r²SCAN+rVV10 in our DFT code relaxed it, after a search with a learned potential. It's the lowest structure found in which the adsorbate stays whole, but the search also met a lower product of a reaction. In that functional it lies at -3.90 eV from the clean slab and the free adsorbate.", "series": ["Core levels after adsorption of compounds of Ti on bare RuAl(110), changing the ligands", "Core levels after adsorption of TiBr4 on bare silicides and aluminides, changing the compound"], "slab": "The slab was cut from the bulk crystal, with 4 atomic layers. The lowest 2 are held at the bulk's places. Here its cell has 32 Ru, 32 Al, Ti and 4 Br in all, on 1.00 nm², which makes 1.00 of the added species per nm².", "definition": "A binding energy is the energy that takes one electron out of that atom's core shell, with the other electrons relaxed and the nuclei held, as in the main line of an X-ray photoelectron spectrum (XPS). It counts from the Fermi level. For a shift from a gas, the clean face's work function is added. A shift is this line less the other, so that a positive one is a higher binding energy. Its initial-state part is the change in the depth of the shell's Kohn–Sham level without a hole, and its final-state part is the rest, which is negative where the hole is better screened. Satellites, multiplets and vibrations are left out.", "method": "Plane-wave PAW DFT in VASP 6.6.1, in r²SCAN, RPBE and PBEsol, all on that one structure, with a cutoff of 450 eV, real-space projectors, Gaussian smearing of 0.15 eV, a Γ-centred 3×3 mesh, and the Coulomb kernel cut off across the vacuum. The PAW files are Ru, Al_GW, Ti_sv and Br_GW. Each energy is the difference of two self-consistent total energies, with and without the hole (ΔSCF). The hole is spherical and has no spin, and the rest of the core is frozen. The runs have no spin. The electron goes to the Fermi level. Our own classical correction, for a charge and its mirror image with the calculated dipole, takes out the repulsion of the hole's periodic images. Charges are Bader's, from critic2, and count the hole's own. They're only a rough guide to a shift, since a hole makes its atom's basin swell, and the border between two atoms of one element moves easily. So a species' gain of Bader electrons overstates what the hole draws from the slab, most of all where its atom is bonded to the surface. A bond here is a distance within about 0.4 Å of the sum of two covalent radii.", "scale": "The calculation gives only differences, so each functional is made to match one measured line of each element, which no shift depends on: Ti 2p3/2 at 453.8 eV from the Fermi level in titanium (as given by the X-Ray Data Booklet); Br 3d5/2 at 77.36 eV in HBr gas (as given by Beach, 1985); Ru 3d5/2 at 280 eV from the Fermi level in ruthenium (as given by the X-Ray Data Booklet); Al 2p3/2 at 72.7 eV from the Fermi level in aluminium (as given by Preobrajenski et al., 2021).", "known_errors": "Our lab check was on faces of metals, clean and with atoms or small molecules. r²SCAN missed 19 measured shifts of the substrate's own top atoms by 0.07 eV on average, or 20% of their mean size (RPBE by 0.06 eV and PBEsol by 0.06 eV), and by 0.1 at most, and had the right sign in 15 of the 15 of 0.2 eV or more. It missed 34 binding energies by 0.20 eV on average, or 0.05% (RPBE by 0.26 eV and PBEsol by 0.27 eV), and by 0.7 at most. In a change of those from one species or surface to another it missed by 0.29 eV, or 23% of the changes' mean size. That met our own marks. It had no case like this one, with such a species on this sort of substrate, so these values' errors may be larger. A transition metal's own line in a compound is less sure: r²SCAN missed 6 measured shifts of Ti, Cr, Fe and Co between gases by 0.45 eV on average, or 18% (HSE06 by 0.30 eV). The scale of Ti, Ru and Al is set in a metallic crystal, and carries over to other materials less well. On such scales r²SCAN's binding energies of gases were off from measurements by -0.1 to +0.1 eV for Sn, -1.2 to -0.3 eV for Ti, -1.1 to -0.3 eV for Cr, +0.3 to +0.4 eV for Fe and +0.2 to +0.9 eV for Co (at most 0.3%), and no other element was tested. A distance between such a line and another element's has that error too, and shifts between like compounds should be surer. On the molecules by which we chose the PAW files, r²SCAN's shifts differed on average from those of all-electron PySCF, whose whole core relaxes, by 0.09 eV for Ti (3%; 3 molecules; 0.10 eV in the final-state part alone), 0.08 eV for Br (3%; 4 molecules; 0.01 eV in the final-state part alone), 0.34 eV for Ru (5%; 3 molecules; 0.07 eV in the final-state part alone) and 0.15 eV for Al (6%; 6 molecules; 0.09 eV in the final-state part alone). In tests on Al, Cu or Ru, a line moved by 0.02 eV on average and 0.07 at most with the holes twice as far apart, at the same coverage (6 holes, in PBEsol); by 0.01 eV on average and 0.02 at most with a finer k-mesh (6 holes, in PBEsol); by 0.04 eV on average and 0.14 at most with a cutoff of 600 eV and exact projectors (6 holes, in r²SCAN). At the top of a tall species the holes' distance moved one by 0.11 eV. No thicker slab of a metal was tested. No shift of a surface species from a free molecule was checked against measurements, and such a one also has the error of the face's vacuum level. The lines are for this coverage, and include the field of the species in the other cells. In three PBEsol tests outside metals, a quarter of the coverage moved a line by 0.14 to 0.37 eV, or 14 to 27% of the species' change to the vacuum level. A line also depends on its structure: bonds 0.02 Å shorter moved one molecule's Hf 4f by 0.22 eV.", "doubts_on_the_structure": ["It counts as whole, but has 2 Br–Ti bonds stretched by over 18%, and so has gone part of the way to a reaction."], "substrate": {"about": "Its own lines are of a hole in a supercell of 128 atoms of the bulk crystal, at the slab's calculated lattice. The scales' crystals have lattices of their own, so even a pure metal's line can differ a little from the one that sets its scale.", "binding_energy_eV": {"Ru 3d5/2": {"r²SCAN": 278.67, "RPBE": 278.71, "PBEsol": 278.68}, "Al 2p3/2": {"r²SCAN": 71.62, "RPBE": 71.71, "PBEsol": 71.67}}, "clean_face's_work_function_eV": {"r²SCAN": 4.75, "RPBE": 4.58, "PBEsol": 4.8}, "work_function_with_the_species_in_r²SCAN_eV": 4.85}, "lines": [{"line": "Ti 2p3/2", "atom": "Ti1", "which_is": "Ti in TiBr4, bonded to 4 Br, and to Ru of the surface", "atoms_like_it_with_itself": 1, "bond_lengths_ang": {"Br": [2.56, 2.56, 2.76, 2.76], "surface Ru": [2.11]}, "height_over_the_clean_face's_outermost_heavy_atom_ang": 2.0, "doubt": "So cases with and without spin compare poorly.", "binding_energy_eV": {"RPBE": 454.58, "PBEsol": 454.56}, "shifts": [{"from": "free TiBr4's Ti bonded to 4 Br", "eV": {"RPBE": -4.58, "PBEsol": -4.4}, "initial-state_part_in_r²SCAN_eV": -1.71, "final-state_part_in_r²SCAN_eV": -3.05}], "in_r²SCAN": {"bader_charge_without_and_with_the_hole_e": [1.53, 1.19], "species'_gain_of_bader_electrons_with_the_hole": 1.2, "correction_for_the_hole's_images_already_included_eV": 0.0}}, {"line": "Br 3d5/2", "atom": "Br2", "which_is": "Br in TiBr4, bonded to Ti, and to Ru of the surface", "atoms_like_it_with_itself": 4, "bond_lengths_ang": {"Ti": [2.56], "surface Ru": [2.61]}, "height_over_the_clean_face's_outermost_heavy_atom_ang": 2.7, "binding_energy_eV": {"r²SCAN": 68.85, "RPBE": 68.95, "PBEsol": 68.96}, "shifts": [{"from": "free TiBr4's Br bonded to Ti", "eV": {"r²SCAN": -2.45, "RPBE": -2.42, "PBEsol": -2.28}, "initial-state_part_in_r²SCAN_eV": -0.25, "final-state_part_in_r²SCAN_eV": -2.2}], "in_r²SCAN": {"bader_charge_without_and_with_the_hole_e": [-0.53, 0.0], "species'_gain_of_bader_electrons_with_the_hole": 0.62, "range_of_the_like_atoms'_initial-state_shifts_from_this_one_eV": [0.0, 0.3], "correction_for_the_hole's_images_already_included_eV": -0.02}}, {"line": "Ru 3d5/2", "atom": "Ru3", "which_is": "surface Ru bonded to 6 Al and 4 Ru, and to Br of the species", "atoms_like_it_with_itself": 4, "bond_lengths_ang": {"Al": [2.57, 2.57, 2.61, 2.61, 2.61, 2.61], "Ru": [2.97, 2.99, 2.99, 3.0], "species Br": [2.74]}, "height_over_the_clean_face's_outermost_heavy_atom_ang": 0.1, "binding_energy_eV": {"r²SCAN": 278.63, "RPBE": 278.67, "PBEsol": 278.67}, "shifts": [{"from": "the substrate's own line", "eV": {"r²SCAN": -0.04, "RPBE": -0.04, "PBEsol": -0.02}, "initial-state_part_in_r²SCAN_eV": 0.09, "final-state_part_in_r²SCAN_eV": -0.13}], "in_r²SCAN": {"bader_charge_without_and_with_the_hole_e": [-1.52, -1.4], "range_of_the_like_atoms'_initial-state_shifts_from_this_one_eV": [0.0, 0.07], "correction_for_the_hole's_images_already_included_eV": 0.0}}, {"line": "Ru 3d5/2", "atom": "Ru4", "which_is": "surface Ru bonded to 6 Al and 4 Ru, and to Ti of the species", "atoms_like_it_with_itself": 1, "bond_lengths_ang": {"Al": [2.56, 2.56, 2.62, 2.62, 2.63, 2.63], "Ru": [2.85, 2.85, 2.95, 2.95], "species Ti": [2.11]}, "height_over_the_clean_face's_outermost_heavy_atom_ang": -0.1, "binding_energy_eV": {"r²SCAN": 279.16, "RPBE": 279.19, "PBEsol": 279.15}, "shifts": [{"from": "the substrate's own line", "eV": {"r²SCAN": 0.5, "RPBE": 0.48, "PBEsol": 0.46}, "initial-state_part_in_r²SCAN_eV": 0.22, "final-state_part_in_r²SCAN_eV": 0.28}], "in_r²SCAN": {"bader_charge_without_and_with_the_hole_e": [-1.89, -1.81], "correction_for_the_hole's_images_already_included_eV": 0.0}}], "agreement_of_the_functionals": {"shifts_whose_sign_they_agree_on": 3, "shifts_whose_sign_they_disagree_on": 0, "other_shifts_within_0.1_eV_of_zero_in_one_or_more": 1, "their_mean_span": "0.14 eV, or 7% of the shifts' mean size"}, "clean_face's_top_atoms'_binding_energies_in_r²SCAN_eV": ["Ru bonded to 6 Al and 4 Ru, 0.0 Å deep: 278.53", "Ru bonded to 8 Al and 6 Ru, 2.1 Å deep: 278.81"], "structure": {"about": "In Å, with z along the outward normal. The atoms with lines are numbered, and the rest of the species and the slab's nearest atoms follow.", "cell_ang": [[11.907, 0.0, 0.0], [-5.954, 8.42, 0.0], [0.0, 0.0, 19.0]], "atoms": ["Ti1 0.00 0.00 0.00", "Br2 -2.46 0.05 0.70", "Ru3 0.00 -4.24 -1.92", "Ru4 0.00 0.00 -2.11", "Br 0.06 2.74 0.37", "Br 2.46 -0.05 0.70", "Br -0.05 -2.74 0.37", "Al -1.58 0.00 -4.13", "Al 1.57 0.00 -4.13", "Al 1.49 -6.33 -1.99", "Al -1.49 -6.33 -1.99", "Al -1.48 -4.22 -4.07", "Al 1.47 -4.22 -4.08", "Ru -2.95 0.00 -1.87", "Ru 2.94 0.00 -1.87", "Al -1.53 -2.13 -2.02", "Al 1.53 -2.13 -2.04", "Al -1.53 2.13 -2.04", "Al 1.52 2.13 -2.02", "Ru -0.01 4.24 -1.92", "Ru 0.00 -2.11 -4.04", "Ru 0.00 2.11 -4.04", "Ru 2.97 -4.21 -2.01", "Ru 0.00 -6.32 -4.07", "Ru -2.98 -4.21 -2.02"]}, "run_times": ["the ground state of a slab in VASP, in PBEsol and then RPBE and then r²SCAN (69 atoms): 602 s on 16 vCPUs (AMD EPYC).", "a core hole of a slab in VASP, in PBEsol and then RPBE and then r²SCAN, 4 runs (69 atoms): 758 to 1,259 s each on 16 vCPUs (AMD EPYC)."]}